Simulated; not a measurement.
{"formula": "Ca2Bi", "space_group": "I4/mmm", "property": "surface energy and band edges", "of": {"face": "(0 0 1)", "termination": "Ca, with Bi at 0.63 Å beneath it as cut"}, "method": {"name": "r²SCAN+rVV10 on a slab, with HSE06 for the band edges that are marked so", "program": "dft", "known_error": "In our tests on ten faces, ionisation energies were on average 0.4 eV off in HSE06 and 0.8 in r²SCAN, and up to 1.1 and 1.7 too low (MgO), and seven faces' affinities 0.3 and 0.4 eV off on average, and up to 0.9 and 1.2; the surface energy is untested."}, "notes": ["The cut breaks 8.6 Ca–Bi (3.20 Å) bonds per nm², for the two new faces together.", "The slab is bare and stoichiometric. A learned potential (PET-OMat) chose its cut and starting positions, from which r²SCAN+rVV10 relaxed it, with its middle held. A reconstruction may have been missed.", "The remaining notes are on the crystal's structure and ground state.", "Without spin–orbit coupling, the gap in r²SCAN+rVV10 of a compound of Pb, Bi or Po can be far wider than the real one, as it is in PbTe and Bi₂Te₃."], "structure": {"cell": {"a": 4.811, "c": 16.891}, "sites": [["Ca", "4c", 0, 0.5, 0], ["Ca", "4e", 0, 0, 0.1741], ["Bi", "4e", 0, 0, 0.3635]], "relaxed_in": "r²SCAN+rVV10", "starting_structure": "a calculated one from the Materials Project", "slab": {"atoms": 18, "thickness_A": 25.3, "surface_cell": {"a": 4.81, "b": 4.81, "gamma": 90.0}}}, "values": {"surface_energy_J_per_m2": 0.58, "ionisation_energy_eV": 2.72, "electron_affinity_eV": 2.59, "ionisation_energy_hse06_eV": 2.83, "electron_affinity_hse06_eV": 2.36, "tensile_surface_stress_averaged_over_directions_N_per_m": 0.8, "outer_atoms_move_out_from_slab_middle_A": {"Ca": -0.11}}, "ground_state": {"method": "r²SCAN+rVV10", "program": "dft", "energy_above_hull_meV_per_atom": 0, "magnetic_order": "none"}, "notes_on_the_results": {"notes": ["The values leave out spin–orbit coupling, which takes the crystal's gap from 0.13 to 0.12 eV, and can move both band edges."]}, "run_times": {"this_property": ["The learned potential PET-OMat, first guess at the structure, which DFT may not use (6 atoms): 11 s on 4 vCPUs (AMD EPYC).", "The learned potential PET-OMat, screening and relaxations of candidate slabs, 3 runs (at most 128 atoms): from 37 s (1 face) to 2.2 min (12 faces) on 16 vCPUs (AMD EPYC), summing to 3.5 min.", "r²SCAN+rVV10 relaxation in a fixed cell, 8 runs (cell with vacuum): from 9 s (12 atoms, 25 k-points, 4 steps) to 74 s (60 atoms, 10 k-points, 4 steps) on 16 vCPUs (AMD EPYC), summing to 6.1 min.", "r²SCAN+rVV10 single point, 8 runs: from 11 s (6 atoms, 250 k-points) to 32 s (18 atoms, 36 k-points, cell with vacuum) on 4 vCPUs (AMD EPYC), summing to 2.7 min.", "r²SCAN+rVV10 single point, 9 runs (cell with vacuum): from 19 s (36 atoms, 4 k-points) to 69 s (60 atoms, 12 k-points) on 16 vCPUs (AMD EPYC), summing to 6.5 min.", "r²SCAN+rVV10 single point with band energies, 4 runs (cell with vacuum): from 16 s (18 atoms, 36 k-points, bands at 17 k-points) to 2.4 min (42 atoms, 25 k-points, bands at 15 k-points) on 16 vCPUs (AMD EPYC), summing to 6.3 min.", "r²SCAN+rVV10 single point with band energies, 2 runs (6 atoms, bands at 1 k-point): 8 s (72 k-points) and 9 s (147 k-points) on 4 vCPUs (AMD EPYC).", "HSE06 single point with band energies, 2 runs (6 atoms, 72 k-points): 21 s (bands at 3 k-points) and 26 s (bands at 2 k-points) on 16 vCPUs (AMD EPYC).", "HSE06 single point, 4 runs (cell with vacuum): from 1.9 min (12 atoms, 16 k-points) to 61 min (36 atoms, 4 k-points) on 16 vCPUs (AMD EPYC), summing to 1.9 h.", "Together these used 37 vCPU-hours.", "These runs were for 4 cuts of its faces together."]}}